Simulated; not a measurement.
{"formula": "Au2CuGa", "space_group": "P4/mmm", "property": "Mössbauer parameters", "of": {"nucleus": "197Au"}, "method": {"name": "r²SCAN", "program": "dft", "known_error": "Those of linear gold(I) were 11 to 38% too small, and those of square-planar gold(III) up to 1.9 mm/s off, most of all where the measured one is near zero."}, "notes": ["Spin–orbit coupling is left out, which can move the gradients at and beside Au. In our tests it moved some heavy elements' by next to nothing, and Bi's in Bi₂Se₃ by over half."], "values": {"sites": {"Au": {"isomer_shift_mm_per_s": null, "quadrupole_splitting_mm_per_s": -1.16, "Vzz_1e21_V_per_m2": -10.5, "asymmetry": 0.46, "Vzz_axis": "at right angles to c"}}}, "structure": {"cell": {"a": 4.251, "c": 3.421}, "sites": [["Au", "2e", 0, 0.5, 0.5], ["Cu", "1a", 0, 0, 0], ["Ga", "1c", 0.5, 0.5, 0]], "relaxed_in": "r²SCAN", "starting_structure": "a calculated one from the Alexandria database"}, "ground_state": {"method": "r²SCAN", "program": "dft", "energy_above_hull_meV_per_atom": 57, "magnetic_order": "none"}, "notes_on_the_results": {"notes": ["The parameters are for atoms at rest. Velocities are for the γ ray of 77.3 keV. The splitting has the sign of eQVzz, for the ground level's tabulated quadrupole moment Q of +547 mb (Stone, IAEA, INDC(NDS)-0833, 2021).", "At Au the isomer shift comes out as +1.68 mm/s.", "By Löwdin's projections in the DFT code, Au's d orbitals hold 9.67 electrons, and dxy + dx²−y² − (dxz + dyz)/2 − dz² is −0.07, with z along the axis of Vzz. These counts move charge from anions to cations, so they compare only between sites with like neighbours, and to about 0.03 electron. A positive imbalance makes Vzz more positive, but uneven p orbitals, which aren't counted, often outweigh it.", "The isomer shift is against a source in Pt, from the density at the nucleus by a straight line that is fitted to the measured shifts of 12 sites. It misses those by nearly a fifth of their range, so the shift isn't given as a value."]}, "run_times": {"this_property": ["r²SCAN single point with electric field gradients (4 atoms, 15,548 k-points): 67 s on 4 vCPUs (Intel Xeon).", "r²SCAN single point with electric field gradients on a coarser k-mesh as a check (4 atoms, 6,272 k-points): 15 s on 4 vCPUs (Intel Xeon).", "r²SCAN single point (4 atoms, 3,146 k-points): 32 s on 4 vCPUs (Intel Xeon).", "Together these used 7.6 vCPU-minutes."]}}